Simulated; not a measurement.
{"formula": "SrCaTeSe", "space_group": "R3m", "property": "band gap under pressure", "method": {"name": "r²SCAN+rVV10, from cells of slightly less and more volume with the shape and atoms relaxed, at 0 K", "program": "dft", "known_error": "In our tests of r²SCAN on nine mostly stiff crystals without moments, the gap's dE/d ln V was on average 1.0 eV from the measured one and its dE/dP 7 meV per GPa, though a soft crystal's error per GPa can be many times that."}, "notes": ["The slopes leave out spin–orbit coupling, which can change them.", "The remaining notes are on the crystal's structure and ground state.", "The gap in r²SCAN+rVV10 is typically 20 to 30% too narrow, by our tests.", "With spin–orbit coupling a gap in r²SCAN+rVV10 is usually too narrow, so it needn't be nearer the real one than the gap without."], "structure": {"cell": {"a": 4.442, "c": 21.86}, "sites": [["Sr", "3a", 0, 0, 0], ["Ca", "3a", 0, 0, 0.4895], ["Te", "3a", 0, 0, 0.2401], ["Se", "3a", 0, 0, 0.7486]], "relaxed_in": "r²SCAN+rVV10", "starting_structure": "a calculated one from the Alexandria database"}, "values": {"gap_slope_with_pressure_meV_per_GPa": -62.6, "gap_slope_with_log_volume_eV": 2.75, "least_direct_gap_slope_with_log_volume_eV": 1.67, "hydrostatic_bulk_modulus_GPa": 43.9}, "ground_state": {"method": "r²SCAN+rVV10", "program": "dft", "energy_above_hull_meV_per_atom": 42, "band_gap_eV": 2.0, "band_gap_with_spin_orbit_eV": 1.76, "magnetic_order": "none"}, "notes_on_the_results": {"notes": ["With 2% less and more volume (steps of 0.02 in ln V), and the shape and atoms relaxed, the pressure changes by +0.91 and −0.84 GPa, which is a bulk modulus of 43.9 GPa. Each 1% of volume changes a by 0.34% and c by 0.32%.", "The r²SCAN+rVV10 gap changes by −56 meV when squeezed and by +54 meV when stretched, so dE/d ln V is 2.75 eV and dE/dP is −62.6 meV per GPa.", "The least direct gap changes by −35 meV when squeezed and by +32 meV when stretched, so its dE/d ln V is 1.67 eV and its dE/dP is −38.0 meV per GPa."]}, "run_times": {"this_property": ["r²SCAN+rVV10 relaxation in a fixed cell, 5 runs (4 atoms, 338 k-points): from 9 s to 11 s (both of those: 2 steps) on 4 vCPUs (AMD EPYC), summing to 50 s.", "r²SCAN+rVV10 single point with band energies, 3 runs (4 atoms, bands at 40 k-points): from 6 s (108 k-points) to 6 s (75 k-points) on 4 vCPUs (AMD EPYC), summing to 18 s.", "Together these used 4.5 vCPU-minutes."]}}